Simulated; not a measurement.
{"formula": "HoGa6", "space_group": "P4/nbm", "property": "electric field gradients and quadrupole couplings", "method": {"name": "r²SCAN", "program": "our DFT code", "known_error": "In our tests on 74 crystals, 83 quadrupole couplings of various elements lay typically 10% from the measured ones, and within 25% four times in five, though small ones can be far off."}, "notes": ["The gradients are for atoms at rest. Vzz is the tensor's principal value of largest size. A coupling is the size of eQVzz/h, for the isotope's tabulated quadrupole moment Q (Stone, IAEA, INDC(NDS)-0833, 2021). A site's number counts its element's sites in the structure's order.", "In our tests on five metals of lanthanides with 4f in the core, each relaxed in both codes, our DFT code's and VASP's gradients at atoms other than the lanthanide and Pt differed by up to a quarter, and small ones and their asymmetries by more.", "Any hyperfine field from the 4f moments of Ho is left out.", "The remaining notes are on the crystal's structure and ground state.", "Ho is calculated as trivalent, with its 4f electrons held in the core, so their moment and levels are left out. Its PAW file is pslibrary's, regenerated with an added f projector that was set by agreement with VASP."], "values": {"sites": {"Ho": {"Vzz_1e21_V_per_m2": null}, "Ga1": {"Vzz_1e21_V_per_m2": -0.75, "asymmetry": 0.0, "Vzz_axis": "along c (towards a neighbouring Ga)", "isotope": "69Ga", "quadrupole_coupling_size_MHz": 3.1, "highest_NQR_line_MHz": 1.55}, "Ga2": {"Vzz_1e21_V_per_m2": -9.52, "asymmetry": 0.6, "Vzz_axis": "towards a neighbouring Ga", "isotope": "69Ga", "quadrupole_coupling_size_MHz": 39.4, "highest_NQR_line_MHz": 20.8}}}, "structure": {"origin_choice": 2, "cell": {"a": 5.908, "c": 7.48}, "sites": [["Ho", "2c", 0.75, 0.25, 0], ["Ga", "4g", 0.25, 0.25, 0.1615], ["Ga", "8m", 0.0676, 0.9324, 0.3506]], "relaxed_in": "r²SCAN", "starting_structure": "a calculated one from the Materials Project"}, "ground_state": {"method": "r²SCAN", "program": "our DFT code", "energy_above_hull_meV_per_atom": 0, "magnetic_order_without_4f_moments": "none"}, "notes_on_the_results": {"notes": ["In 10²¹ V/m², Vzz comes out as −4.66 (asymmetry 0.00) at Ho. That isn't given as a value, since the 4f electrons are frozen as a round shell, which leaves out their own gradient.", "By Löwdin's projections, Ga1's p orbital along the axis of Vzz holds 0.77 electrons, and the two across it 0.79 each on average; Ga2's p orbital along the axis of Vzz holds 0.78 electrons, and the two across it 0.58 each on average. These counts move charge from anions to cations, so they compare only between sites with like neighbours, and to about 0.03 electron. In our tests an imbalance of under 0.2 electron followed the gradient poorly."]}, "run_times": {"this_property": ["Our DFT code, r²SCAN single point with electric field gradients (14 atoms, 720 k-points): 16 s on 16 vCPUs (AMD EPYC).", "Our DFT code, r²SCAN single point with electric field gradients (14 atoms, 360 k-points): 24 s on 4 vCPUs (AMD EPYC).", "Our DFT code, r²SCAN single point (14 atoms, 360 k-points): 43 s on 4 vCPUs (AMD EPYC).", "Together these used 8.7 vCPU-minutes."]}}